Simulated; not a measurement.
{"formula": "NaNiF3", "space_group": "Pnma", "property": "Raman spectrum", "method": {"name": "harmonic modes at Γ, from force constants by displacements in r²SCAN+U, and Raman tensors by perturbation theory in PBEsol, with Placzek's formula for a powder's areas at 532 nm and 300 K, off resonance", "program": "The DFT code, with our own scripts for the modes, their symmetries and their areas", "known_error": "In our tests on 11 magnets with a gap, ten of them with a U, half of 62 measured Raman lines were met within 1.2%, and nine in ten within 3.8%."}, "notes": ["Strongest means of largest area. Widths aren't calculated, and a narrow line may stand taller.", "At third order the DFT code takes a magnet only in a GGA without a U, whose gap is usually far too narrow, and the response may then be several times too large. So the lines' areas, the permittivity and any longitudinal frequency are unsettled, and nothing that rests on them counts as a value.", "Only a few kinds of bond are examined in naming a mode's motion, so it may also stretch others.", "Scattering by magnons is left out.", "The remaining notes are on the crystal's structure and ground state.", "In our tests on five chlorides and bromides, the gap in r²SCAN with a U was up to 1.5 eV too narrow. We have tested no fluoride, whose gap may be several eV too narrow.", "r²SCAN+U can choose the wrong magnetic order, or give one to a crystal that really has none."], "caution": "Some of these results are doubtful; see the notes after them.", "structure": {"cell": {"a": 5.539, "b": 7.652, "c": 5.325}, "sites": [["Na", "4c", 0.0622, 0.25, 0.4819], ["Ni", "4a", 0, 0, 0], ["F", "4c", 0.4633, 0.25, 0.6073], ["F", "8d", 0.1997, 0.5557, 0.6954]], "relaxed_in": "r²SCAN+U (U = 2.4 eV on Ni)", "starting_structure": "a measured one from the Crystallography Open Database"}, "values": {"lines_allowed_by_symmetry": 24, "strongest_line_cm-1": null, "strongest_line_percent_of_area": null, "strongest_line_efficiency_1e-9_per_cm_per_sr": null, "total_efficiency_1e-9_per_cm_per_sr": null, "lines": [{"frequency_cm-1": 116, "symmetry": "Ag", "area_percent_of_strongest": null, "kinetic_energy_and_motion": "F 90%"}, {"frequency_cm-1": 125, "symmetry": "B1g", "area_percent_of_strongest": null, "kinetic_energy_and_motion": "F 93%"}, {"frequency_cm-1": 140, "symmetry": "B3g", "area_percent_of_strongest": null, "kinetic_energy_and_motion": "Na 59%, F 41%"}, {"frequency_cm-1": 143, "symmetry": "B2g", "area_percent_of_strongest": null, "kinetic_energy_and_motion": "F 57%, Na 43%"}, {"frequency_cm-1": 149, "symmetry": "Ag", "area_percent_of_strongest": null, "kinetic_energy_and_motion": "Na 73%, F 27%"}, {"frequency_cm-1": 167, "symmetry": "B2g", "area_percent_of_strongest": null, "kinetic_energy_and_motion": "F 61%, Na 39%"}, {"frequency_cm-1": 174, "symmetry": "B1g", "area_percent_of_strongest": null, "kinetic_energy_and_motion": "Na 52%, F 48%"}, {"frequency_cm-1": 193, "symmetry": "Ag", "area_percent_of_strongest": null, "kinetic_energy_and_motion": "F 96%"}, {"frequency_cm-1": 209, "symmetry": "B3g", "area_percent_of_strongest": null, "kinetic_energy_and_motion": "F 60%, Na 40%"}, {"frequency_cm-1": 216, "symmetry": "B2g", "area_percent_of_strongest": null, "kinetic_energy_and_motion": "Na 90%"}, {"frequency_cm-1": 219, "symmetry": "Ag", "area_percent_of_strongest": null, "kinetic_energy_and_motion": "Na 82%, F 18%"}, {"frequency_cm-1": 248, "symmetry": "B2g", "area_percent_of_strongest": null, "kinetic_energy_and_motion": "F 86%"}, {"frequency_cm-1": 254, "symmetry": "B1g", "area_percent_of_strongest": null, "kinetic_energy_and_motion": "F 63%, Na 37%"}, {"frequency_cm-1": 269, "symmetry": "Ag", "area_percent_of_strongest": null, "kinetic_energy_and_motion": "F 74%, Na 26%"}, {"frequency_cm-1": 295, "symmetry": "B3g", "area_percent_of_strongest": null, "kinetic_energy_and_motion": "F 99%"}, {"frequency_cm-1": 297, "symmetry": "B2g", "area_percent_of_strongest": null, "kinetic_energy_and_motion": "F 94%"}, {"frequency_cm-1": 303, "symmetry": "Ag", "area_percent_of_strongest": null, "kinetic_energy_and_motion": "F 97%"}, {"frequency_cm-1": 319, "symmetry": "B2g", "area_percent_of_strongest": null, "kinetic_energy_and_motion": "F 92%"}, {"frequency_cm-1": 361, "symmetry": "B1g", "area_percent_of_strongest": null, "kinetic_energy_and_motion": "F 100%; stretches Ni–F"}, {"frequency_cm-1": 361, "symmetry": "B3g", "area_percent_of_strongest": null, "kinetic_energy_and_motion": "F 100%; stretches Ni–F"}, {"frequency_cm-1": 365, "symmetry": "Ag", "area_percent_of_strongest": null, "kinetic_energy_and_motion": "F 100%; stretches Ni–F"}, {"frequency_cm-1": 474, "symmetry": "B1g", "area_percent_of_strongest": null, "kinetic_energy_and_motion": "F 96%; stretches Ni–F"}, {"frequency_cm-1": 497, "symmetry": "B2g", "area_percent_of_strongest": null, "kinetic_energy_and_motion": "F 100%; stretches Ni–F"}, {"frequency_cm-1": 519, "symmetry": "B3g", "area_percent_of_strongest": null, "kinetic_energy_and_motion": "F 100%; stretches Ni–F"}], "optical_modes_by_where_symmetry_allows_them": {"Raman": "7Ag + 5B1g + 7B2g + 5B3g", "infrared": "9B1u + 7B2u + 9B3u", "neither Raman nor infrared": "8Au"}, "mean_electronic_permittivity_in_PBEsol": null}, "ground_state": {"method": "r²SCAN+U", "program": "dft", "energy_above_hull_meV_per_atom": 0, "magnetic_order": "antiferromagnetic"}, "notes_on_the_results": {"notes": ["By the unsettled areas, the line of largest area, at 193 cm⁻¹ and of symmetry Ag, has an efficiency of 190 × 10⁻⁹ per cm and steradian, and 24% of the area of all the lines. Together, they have 791 × 10⁻⁹ per cm and steradian.", "The line at 303 cm⁻¹ is 91% as strong as the strongest, so a small error could make them change places.", "In the vibration at 193 cm⁻¹, with the largest move of an atom taken as 0.1 Å, the first-order changes of length include +0.01 to +0.02 Å for Ni–F (2.01 Å long) and −0.09 to +0.01 Å for Na–F (2.26 to 2.51 Å long, and changing most at 2.32).", "For the three strongest lines by the unsettled areas, the sites with at least 15% of the kinetic energy are: F1 (79%) and F2 (17%) in the Ag line at 193 cm⁻¹; F1 (54%) and F2 (43%) in the Ag line at 303 cm⁻¹; F2 (82%) in the B2g line at 319 cm⁻¹. An element's sites are numbered in the structure's order.", "With a least direct gap of only 1.43 eV in PBEsol, the Raman strengths are rough, and in our test a gap of 1.2 eV gave ZnO the wrong strongest line. They grow fast as a gap narrows, so any error in the gap shows in them, and a laser of 2.33 eV that is near the real gap, or above it, gives other strengths, by resonance.", "A separate calculation of its harmonic spectrum, by frozen waves, found no imaginary mode at its own wavevectors."]}, "run_times": {"this_property": ["r²SCAN+U finite-difference Γ-point phonons with their ground state (20 atoms, 36 k-points, spin-polarised): 1.8 min on 16 vCPUs (AMD EPYC).", "PBEsol single point (20 atoms, 36 k-points, spin-polarised): 14 s on 4 vCPUs (Intel Xeon).", "PBEsol single point (20 atoms, 200 k-points, spin-polarised): 7 s on 16 vCPUs (AMD EPYC).", "PBEsol DFPT Raman tensors and χ⁽²⁾ with their ground state (20 atoms, 60 k-points, 96-point k-mesh for the field's response in a reduced basis, spin-polarised): 12 min on 16 vCPUs (AMD EPYC).", "PBEsol single point with band energies, 3 runs (20 atoms, 200 k-points, spin-polarised): from 11 s (bands at 34 k-points) to 21 s (bands at 100 k-points) on 16 vCPUs, summing to 49 s.", "Together these used 3.9 vCPU-hours."]}}